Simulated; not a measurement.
{"formula": "ScZrPt2", "space_group": "Amm2", "property": "orbital make-up of the electronic states", "method": {"name": "r²SCAN, with Löwdin's projections of the states", "program": "our DFT code", "known_error": "In our tests on 61 crystals, our DFT code and VASP agreed within 0.05 eV on a centre and 1 point on a share nine times in ten, but another choice of orbitals often changes a share by 10 to 60% of itself, and typically moves a centre by 0.1 eV, or by 0.3 for an early metal's d and 0.7 for a metal's p."}, "notes": ["Our DFT code projects the states on free atoms' orbitals, made orthogonal by Löwdin's method, and our own script averages over energy, so counts and shares are approximate.", "A shell's centre is the mean energy of the middle 80% of its filled states, over all its element's atoms, and its marks are the means around their 10% and 90% points. Its count includes its share of the bonds, so a formally empty shell has one too.", "Energies are from the Fermi level, and states are counted down to −12 eV, or −17 for Sc 3d and Zr 4d. A shell may have gaps between its marks, so its centre is a mean and needn't be a level. Weight in a distant band can pull a mark far out, and the centre too.", "Densities of states are of both spins, and are converged to about 5%, except beside narrow peaks and in dips. Those at the Fermi level are averaged over about 0.1 eV, so beside a steep edge they take in its tail.", "The rest of the states lies in shells that aren't named, such as most elements' outer s, or in no orbital, as between the atoms. Most metals' empty p shells aren't projected on, so their neighbours' counts and shares take in part of that weight.", "The d shell of Sc is wide enough to take in part of the neighbours' states, so its weight in the filled states and at the Fermi level can be too high.", "These states are calculated without spin–orbit coupling, which would split Pt 5d."], "structure": {"cell": {"a": 4.33, "b": 3.419, "c": 10.18}, "sites": [["Sc", "2a", 0, 0, 0], ["Zr", "2b", 0.5, 0, 0.2828], ["Pt", "2a", 0, 0, 0.7327], ["Pt", "2b", 0.5, 0, 0.5501]], "relaxed_in": "r²SCAN", "starting_structure": "a calculated one from the Alexandria database"}, "values": {"filled_shells": {"Sc 3d": {"electrons_per_atom": 1.8, "centre_eV": -2.52, "lower_mark_eV": -5.1, "upper_mark_eV": -0.3}, "Zr 4d": {"electrons_per_atom": 2.9, "centre_eV": -2.72, "lower_mark_eV": -5.4, "upper_mark_eV": -0.3}, "Pt 5d": {"electrons_per_atom": 9.0, "centre_eV": -3.78, "lower_mark_eV": -5.1, "upper_mark_eV": -2.4}}, "states_at_the_fermi_level_per_eV_per_atom": 0.59, "mean_states_per_eV_per_atom_in_ranges_from_the_fermi_level": {"−1.5 to 0 eV": 0.49, "−0.3 to 0 eV": 0.72, "0 to 0.3 eV": 0.64, "0 to 1.5 eV": 0.68}, "shares_at_the_fermi_level_percent": {"Zr 4d": 34, "Sc 3d": 28, "Pt 5d": 10, "the rest": 27}, "states_at_the_fermi_level_per_eV_per_atom_of_its_element": {"Sc 3d": 0.67, "Zr 4d": 0.81, "Pt 5d": 0.12}}, "ground_state": {"method": "r²SCAN", "program": "our DFT code", "energy_above_hull_meV_per_atom": 21, "magnetic_order": "none"}, "notes_on_the_results": {"notes": ["Within 1.5 eV of the Fermi level the density of states, per eV and atom and averaged over about 0.1 eV, is highest (1.20) at +1.30 eV. Within 1.5 eV of the Fermi level it is lowest (0.15) at −1.35 eV."]}, "run_times": {"this_property": ["Our DFT code, r²SCAN single point with density of states (4 atoms, 968 k-points, 6,000-point k-mesh for the density of states): 23 s on 16 vCPUs (AMD EPYC)."]}}